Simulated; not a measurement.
{"molecule": "OsF5", "what": "The cross section and rate for the ionisation of osmium pentafluoride by electrons, with its polarisability, in the gas", "formula": "F5Os", "about": "Each species is calculated as one molecule in vacuum, in its lowest form found. Molecules are chosen to fill series, and some have never been made.", "series": ["The ions of MF5, in the gas", "The ions of OsFₙ, in the gas"], "method": {"structure": "The lowest form found of the neutral, a quartet, from starts that the learned potential OrbMol-v2 proposed. It was relaxed in ωB97X-D3(BJ), in PySCF.", "cross_section": "The binary-encounter-Bethe (BEB) model of Kim and Rudd (Phys. Rev. A 50, 3954), a formula with no fitted constant, on the binding and kinetic energies of Hartree–Fock orbitals from PySCF 2.15.1. Those are in def2-TZVP. The level with the largest share (98%) of the orbital that ωB97X-D3(BJ)'s ion lacks is moved to ωB97M-V's vertical ionisation energy, as is any that lies above that, and the others keep Hartree–Fock's energies, which are often too deep. The rates depend strongly on those levels, so they're rougher than the peak. It's the total over all the ions that a collision gives, but leaves out excitation followed by autoionisation. Orbitals of like energies are listed together. Atoms beyond Ne have that basis uncontracted, and SBKJC core potentials, after Huo and Kim (Chem. Phys. Lett. 319, 576). Ionisation from those cores is left out.", "on_G₀W₀'s_levels": "The same sum, on ωB97X-D3(BJ)'s orbitals in that basis, with their binding energies from PySCF's G₀W₀ (density-fitted, by analytic continuation), and with no level moved. Each estimates a band of the photoelectron spectrum, without spin–orbit coupling, though beyond about 20 eV a real band often breaks up into satellites. Levels that DFT puts deeper than 40 eV only keep DFT's energies, and are marked so. A level's make-up is Löwdin's, in the free atoms' orbitals. Each spin has levels of its own, which only roughly stand for the ion's multiplets.", "dipole_and_polarisability": "ωB97M-V without its VV10 term, in PySCF, with all electrons in x2c-TZVPPall and diffuse functions. The polarisability is the electronic part alone, from the dipole in small static fields."}, "checks_against_measurements": ["On 1 measured peak cross section of a transition metal's compound, BEB on Hartree–Fock's levels is off by 0.30 Å² (2.0%), but that is too few to judge. BEB on G₀W₀'s levels is off by 9.7%.", "The rates, and the cross sections away from the peak, aren't checked.", "On 23 measured first photoelectron bands of transition metals' compounds (mostly closed shells), G₀W₀ is off by a mean of 0.25 eV (2.6%) and at most 0.7 eV, which passes the limit of 5% that was set beforehand. Their deeper levels aren't checked.", "On 16 measured polarisabilities (of hydrides, halides, three metallocenes and OsO4), ωB97M-V is off by a mean of 0.31 Å³ (3.6%), which passes the limit of 6% that was set beforehand, as do its trends. It had no case like this one, so this counts as unchecked."], "doubts": ["Some of these results are doubtful; see the notes after them."], "vertical_ionisation_energy_eV": {"ωB97M-V": 12.02, "PBE0-D3(BJ)": 11.77, "r²SCAN-D4": 11.19, "B2GP-PLYP-D3(BJ)": 11.56, "CCSD(T)": 11.83}, "Hartree–Fock_orbitals_[binding_eV,kinetic_eV,electrons]": [[15.8, 87.8, 1, "moved to the ionisation energy"], [16.0, 88.9, 2], [17.4, 86.7, 2], [18.0, 85.8, 6], [18.3, 91.8, 1], [18.4, 76.9, 1], [19.1, 84.5, 5], [19.8, 83.2, 2], [20.0, 85.6, 1], [20.4, 74.1, 4], [20.8, 78.3, 1], [21.7, 77.6, 3], [22.1, 75.5, 1], [23.2, 64.8, 3], [43.3, 107.3, 5], [44.1, 103.2, 3], [44.9, 106.5, 2], [67.2, 57.5, 3], [73.2, 56.9, 3], [113.3, 43.5, 1], [117.7, 42.7, 1], [716.8, 1013.5, 10]], "BEB_cross_section_Å²": {"15 eV": 0.066, "20 eV": 0.478, "30 eV": 2.88, "50 eV": 5.85, "70 eV": 7.24, "100 eV": 8.04, "200 eV": 7.71, "500 eV": 5.26, "1000 eV": 3.4}, "its_peak": {"eV": 126, "Å²": 8.18}, "BEB_rate_coefficient_for_Maxwellian_electrons_m³_per_s": {"kT = 2 eV": {"value": 1.3e-17, "with_the_methods'_highest_and_lowest_ionisation_energies": [1.3e-17, 1.9e-17]}, "kT = 3 eV": {"value": 2.2e-16, "with_the_methods'_highest_and_lowest_ionisation_energies": [2.2e-16, 2.5e-16]}, "kT = 5 eV": {"value": 2.9e-15, "with_the_methods'_highest_and_lowest_ionisation_energies": [2.9e-15, 3e-15]}, "kT = 10 eV": {"value": 2.7e-14, "with_the_methods'_highest_and_lowest_ionisation_energies": [2.7e-14, 2.8e-14]}}, "on_G₀W₀'s_levels": {"G₀W₀_levels_[binding_eV,kinetic_eV,electrons,make-up]": [[12.1, 86.7, 1, "50% Os 5d, 48% F 2p"], [12.4, 87.8, 2, "49% F 2p, 49% Os 5d"], [14.6, 92.6, 1, "100% F 2p"], [15.2, 88.6, 4, "99% F 2p"], [15.7, 89.1, 4, "99% F 2p"], [15.8, 77.3, 1, "96% F 2p"], [16.1, 88.2, 3, "99% F 2p"], [16.5, 83.2, 3, "97% F 2p"], [16.9, 85.5, 2, "96% F 2p"], [17.7, 68.8, 3, "73% F 2p, 27% Os 5d"], [18.2, 79.5, 2, "88% F 2p"], [18.8, 79.0, 2, "70% F 2p, 24% Os 5d"], [19.0, 64.4, 3, "53% F 2p, 47% Os 5d"], [19.3, 78.1, 2, "66% F 2p, 27% Os 5d"], [37.0, 107.7, 6, "94% F 2s"], [37.8, 105.4, 3, "88% F 2s"], [38.4, 107.7, 1, "91% F 2s"], [60.9, 57.1, 3, "98% Os 5p", "DFT's"], [63.2, 56.9, 3, "98% Os 5p", "DFT's"], [102.8, 43.7, 2, "99% Os 5s", "DFT's"], [675.0, 1012.9, 10, "100% F 1s", "DFT's"]], "BEB_cross_section_Å²": {"15 eV": 0.18, "20 eV": 1.54, "30 eV": 4.77, "50 eV": 8.23, "70 eV": 9.71, "100 eV": 10.4, "200 eV": 9.66, "500 eV": 6.43, "1000 eV": 4.11}, "its_peak": {"eV": 114, "Å²": 10.5}, "BEB_rate_coefficient_for_Maxwellian_electrons_m³_per_s": {"kT = 2 eV": 3.8e-17, "kT = 3 eV": 5.5e-16, "kT = 5 eV": 5.9e-15, "kT = 10 eV": 4.5e-14}, "agreement": "Its first level, at 12.06 eV, is within 1% of ωB97M-V's vertical ionisation energy without its spin–orbit shift. Its peak is 28% above that on Hartree–Fock's levels, and its rate at kT = 3 eV is 157% above theirs."}, "in_ωB97M-V": {"dipole_moment_D": 0.8, "mean_polarisability_Å³": 6.64}, "atoms_in_ωB97X-D3(BJ)_Å": "Os 0.000 0.000 0.000; F -1.312 -1.175 -0.592; F 1.165 -0.711 -1.261; F 1.159 1.436 0.216; F -1.312 0.966 0.893; F 0.569 -0.981 1.411", "notes_on_the_results": {"doubts": ["CCSD(T) is unsure, since its triples move it by 0.88 eV for the vertical ionisation energy."]}, "run_times": ["ωB97X-D3(BJ) relaxations of a neutral species, with its vibrations, and its single points in four functionals and with spin–orbit coupling, and its ions at that structure, its Hartree–Fock orbitals and its dipole in small fields, in PySCF (6 atoms): 1,316 s on 8 vCPUs (AMD EPYC).", "ωB97X-D3(BJ) single points of a neutral and its cation, with the neutral's Hartree–Fock orbitals and G0W0 levels, in PySCF (6 atoms): 83 s on 4 vCPUs (AMD EPYC)."]}